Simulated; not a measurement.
{"formula": "La2Ni4AgSb3", "space_group": "P-4m2", "property": "plasma frequency and Fermi velocity", "method": {"name": "r²SCAN", "program": "The DFT code and BoltzTraP2 26.3.1", "known_error": "In our tests on 28 metals, its plasma frequencies missed the measured ones by 13% in the median and were mostly too high, most of all in the magnets Fe and FeSn, at 1.7 and 2.6 times the measured."}, "notes": ["BoltzTraP2 interpolated the bands from 270 irreducible k-points. The sums over the Fermi surface are at 300 K, without spin–orbit coupling. The plasma frequency is Drude's, unscreened. All electrons are taken to have one mean free path λ, which isn't calculated. Correlations that make electrons heavier are left out."], "structure": {"cell": {"a": 4.435, "c": 10.033}, "sites": [["La", "2g", 0, 0.5, 0.2412], ["Ni", "1a", 0, 0, 0], ["Ni", "1b", 0.5, 0.5, 0], ["Ni", "2g", 0, 0.5, 0.6241], ["Ag", "1c", 0.5, 0.5, 0.5], ["Sb", "1d", 0, 0, 0.5], ["Sb", "2g", 0, 0.5, 0.8723]], "relaxed_in": "r²SCAN", "starting_structure": "a calculated one from the Alexandria database"}, "values": {"plasma_frequency_eV": 3.19, "rms_fermi_velocity_1e5_m_per_s": 4.24, "resistivity_times_mean_free_path_1e-16_ohm_m2": 22.1, "lowest_plasma_frequency_eV": 1.79, "highest_plasma_frequency_eV": 3.7, "resistivity_times_mean_free_path_along_best_axis_1e-16_ohm_m2": 16.7, "resistivity_times_mean_free_path_along_worst_axis_1e-16_ohm_m2": 61.8}, "ground_state": {"method": "r²SCAN", "program": "dft", "energy_above_hull_meV_per_atom": 24, "magnetic_order": "none"}, "notes_on_the_results": {"notes": ["The plasma frequency is 3.70 eV in the ab plane and 1.79 along c, with a root mean square of 3.19. On their own k-mesh, these sums have 0.43 states per eV and atom at the Fermi level.", "The resistivity times λ is 16.7 × 10⁻¹⁶ Ω m² in the ab plane and 61.8 along c, with a harmonic mean of 22.1."]}, "run_times": {"this_property": ["r²SCAN single point with band energies (10 atoms, 256 k-points, bands at 50 k-points): 38 s on 4 vCPUs (AMD EPYC).", "r²SCAN single point with band energies, 4 runs (10 atoms, 256 k-points): from 10 s (bands at 115 k-points) to 38 s (bands at 320 k-points) on 16 vCPUs (AMD EPYC), summing to 1.9 min.", "BoltzTraP2, band interpolation and Boltzmann transport, 3 runs (10 atoms): from 3 s (6 bands, 50 irreducible k-points) to 3 s (7 bands, 270 irreducible k-points) on 4 vCPUs (AMD EPYC), summing to 9 s.", "Together these used 33 vCPU-minutes."]}}